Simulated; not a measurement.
{"material": "amorphous As₃₃Sb₂₆Se₄₁", "nominal_atomic_percent": {"As": 33.0, "Sb": 26.0, "Se": 41.0}, "how_its_cells_were_made": "A learned potential (a NEP) cooled 6 melts of about 100 atoms (starting temperature 1200 K) at 0.7 K/ps, under 0.3 GPa, and another, PET-MAD, annealed them. VASP, in r²SCAN+rVV10 without spin, then relaxed each glass's atoms and volume at 0 K. The melts were cooled under a load, which was chosen to bring six trial glasses near their measured densities. So fast a quench leaves more disorder than a real glass has, and the composition may really crystallise or unmix.", "cell": "Number 1 of 6. One cell's values scatter about the glass's.", "atoms_in_the_cell": {"As": 32, "Sb": 26, "Se": 40}, "structure": {"method": "A learned potential's quench, last relaxed in r²SCAN+rVV10 by our DFT code.", "cubic_cell_side_angstrom": 14.159, "positions_angstrom": {"As": [[3.17, 0.08, 13.07], [4.16, 8.18, 12.0], [3.08, 3.72, 3.46], [0.59, 6.8, 6.49], [5.04, 12.98, 0.02], [0.69, 9.16, 11.98], [7.46, 6.81, 11.47], [3.93, 2.92, 1.27], [11.5, 5.07, 7.49], [4.13, 13.79, 2.23], [11.77, 10.72, 11.57], [12.96, 8.9, 10.42], [4.87, 2.37, 4.61], [6.58, 3.18, 11.1], [2.37, 1.0, 1.07], [6.96, 7.38, 1.03], [8.32, 8.38, 13.23], [4.68, 5.57, 3.08], [8.88, 5.17, 12.67], [6.31, 4.44, 4.57], [12.49, 7.85, 2.95], [1.3, 12.62, 13.38], [7.01, 3.73, 13.46], [2.16, 7.74, 10.61], [11.83, 6.02, 1.37], [1.96, 11.19, 11.45], [8.98, 3.71, 10.67], [10.65, 2.89, 8.19], [6.4, 0.87, 13.84], [11.91, 7.83, 13.91], [5.68, 1.56, 2.42], [10.27, 1.71, 11.41]], "Sb": [[10.32, 10.43, 0.58], [8.79, 11.85, 4.29], [5.99, 9.36, 10.32], [0.14, 4.8, 1.53], [3.53, 7.59, 4.48], [12.45, 1.46, 1.04], [5.11, 6.1, 8.88], [14.01, 9.04, 0.91], [13.84, 14.16, 11.84], [1.28, 5.54, 11.93], [13.87, 4.29, 6.56], [8.75, 6.65, 2.94], [9.11, 6.87, 9.08], [2.91, 3.03, 8.53], [8.38, 12.48, 11.16], [2.42, 12.18, 5.03], [0.47, 0.11, 7.86], [8.8, 0.27, 0.89], [14.05, 10.04, 7.3], [4.77, 5.24, 13.92], [12.73, 11.79, 4.21], [7.15, 7.47, 5.48], [10.53, 2.39, 4.46], [7.89, 0.4, 7.01], [5.79, 9.7, 1.86], [5.41, 12.12, 7.62]], "Se": [[10.48, 9.22, 2.97], [13.08, 12.27, 10.21], [1.63, 0.55, 10.21], [13.8, 3.17, 13.69], [2.01, 1.74, 6.47], [10.17, 2.56, 0.51], [8.89, 8.58, 7.06], [7.01, 13.72, 4.58], [7.9, 4.07, 2.82], [1.66, 6.52, 0.17], [7.42, 5.27, 7.92], [12.12, 2.6, 10.11], [0.63, 4.2, 9.0], [6.4, 9.8, 4.45], [12.76, 11.39, 0.88], [6.93, 10.28, 12.91], [0.43, 13.68, 4.27], [3.42, 10.16, 13.12], [12.21, 6.94, 11.63], [1.1, 9.96, 4.93], [3.87, 4.89, 6.91], [5.05, 11.76, 10.16], [8.1, 12.05, 7.66], [2.18, 12.3, 7.64], [6.37, 0.77, 11.45], [5.48, 0.55, 7.95], [11.65, 1.38, 6.57], [12.9, 2.68, 3.31], [12.22, 11.8, 6.8], [1.18, 6.52, 4.15], [10.34, 4.89, 5.4], [12.67, 7.99, 6.42], [8.14, 11.64, 1.77], [9.83, 10.41, 10.28], [3.3, 8.94, 2.31], [3.54, 4.23, 11.8], [9.63, 0.16, 9.67], [10.87, 13.53, 3.56], [4.86, 8.48, 7.94], [10.1, 13.06, 13.18]]}}, "density": {"method": "The volume that VASP's r²SCAN+rVV10 gave after the learned potential's quench.", "known_error": "It was about 4% under the measured density in 32 chalcogenide glasses and films.", "g_per_cm3": 5.1}, "thermal_conductivity": {"method": "Calculated by the harmonic theory of Allen and Feldman, in r²SCAN+rVV10 without spin, by our plane-wave PAW DFT code. That relaxed the cell's atoms again at its volume, to 0.003 eV/Å, and found its force constants by perturbation theory, at 300 eV and Γ. They were interpolated to 4×4×4 wavevectors, with the long-ranged forces of the Born charges. A mode's diffusivity sums its couplings to the others by the heat flux, and we gave that sum's delta function a Gaussian's standard deviation of 0.37 meV, which is four spacings of the lower half of the modes. The modes have Bose–Einstein statistics, and the structure is frozen at every temperature. Anharmonicity, the long free paths of sound waves, any electrons' heat and a film's interfaces are left out.", "known_error": "It usually reads low, and it failed its check on changes. For about 35 chalcogenide glasses and films at room temperature, it gave a median of about 0.75 of the measured value, and 0.6 to 1.15 for eight in ten. Most bulk selenides read about 0.7, as did Ge₂Sb₂Te₅, the best-measured film, while one laboratory's films and two Te-rich glasses mostly read high. It followed the changes among bulk Ge–Ga–Se glasses, but among like tellurides it did worse than assuming none. Other temperatures are unchecked, and many such glasses soften or crystallise below 600 K.", "at_300_k_w_per_m_k": 0.163, "along_x_y_and_z_at_300_k_w_per_m_k": [0.156, 0.18, 0.153], "by_temperature_w_per_m_k": {"100 K": 0.148, "150 K": 0.157, "200 K": 0.16, "250 K": 0.162, "300 K": 0.163, "400 K": 0.164, "500 K": 0.164, "600 K": 0.165}}, "dielectric_response": {"method": "Perturbation theory in r²SCAN+rVV10 by our DFT code, on one shifted k-point, with the ions' part from the harmonic modes at Γ. One soft mode can dominate that part in a cell.", "known_error": "These weren't checked against measurements, and defect levels in a quenched cell's gap can inflate them. In 99 chalcogenide cells the electronic constant was a median 6% above that of a method in VASP, and the static one 9%. In this cell, the program warned that the k-points may be too few for this response.", "electronic_dielectric_constant": 12.2, "static_dielectric_constant": 22.3, "mean_born_charges_e": {"As": 0.2, "Sb": 2.9, "Se": -2.04}}, "run_times": ["r²SCAN+rVV10 relaxation, perturbation theory with a field and Allen–Feldman sums in our DFT code (98 atoms): 1,054 s on 16 vCPUs (AMD EPYC)."]}